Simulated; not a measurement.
{"formula": "Y2Ir4Ga3Ge", "space_group": "P-4m2", "property": "electric field gradients and quadrupole couplings", "method": {"name": "r²SCAN", "program": "dft", "known_error": "These runs use's own PAW data, which differ from the ground state's."}, "notes": ["The gradients are for atoms at rest. Vzz is the tensor's principal value of largest size. A coupling is the size of eQVzz/h, for the isotope's tabulated quadrupole moment Q (Stone, IAEA, INDC(NDS)-0833, 2021). A site's number counts its element's sites in the structure's order.", "Spin–orbit coupling is left out, which can move the gradients at and beside Ir. In our tests it moved some heavy elements' by next to nothing, and Bi's in Bi₂Se₃ by over half."], "caution": "Some of these results are doubtful; see the notes after them.", "values": {"sites": {"Y": {"Vzz_1e21_V_per_m2": 0.97, "asymmetry": 0.43}, "Ir1": {"Vzz_1e21_V_per_m2": 27.1, "asymmetry": 0.0, "Vzz_axis": "along c", "isotope": "191Ir", "quadrupole_coupling_size_MHz": 534, "highest_NQR_line_MHz": 267}, "Ir2": {"Vzz_1e21_V_per_m2": 27.5, "asymmetry": 0.0, "Vzz_axis": "along c", "isotope": "191Ir", "quadrupole_coupling_size_MHz": 542, "highest_NQR_line_MHz": 271}, "Ir3": {"Vzz_1e21_V_per_m2": 6.56, "asymmetry": 0.72, "Vzz_axis": "at right angles to c", "isotope": "191Ir", "quadrupole_coupling_size_MHz": 129, "highest_NQR_line_MHz": 70.1}, "Ga1": {"Vzz_1e21_V_per_m2": -0.78, "asymmetry": 0.0, "isotope": "69Ga", "quadrupole_coupling_size_MHz": 3.24, "highest_NQR_line_MHz": 1.62}, "Ga2": {"Vzz_1e21_V_per_m2": -3.47, "asymmetry": 0.04, "isotope": "69Ga", "quadrupole_coupling_size_MHz": 14.4, "highest_NQR_line_MHz": 7.18}, "Ge": {"Vzz_1e21_V_per_m2": -1.11, "asymmetry": 0.0, "isotope": "73Ge", "quadrupole_coupling_size_MHz": 5.28, "highest_NQR_line_MHz": 0.88}}}, "structure": {"cell": {"a": 4.255, "c": 9.908}, "sites": [["Y", "2g", 0, 0.5, 0.2364], ["Ir", "1a", 0, 0, 0], ["Ir", "1b", 0.5, 0.5, 0], ["Ir", "2g", 0, 0.5, 0.6269], ["Ga", "1c", 0.5, 0.5, 0.5], ["Ga", "2g", 0, 0.5, 0.8719], ["Ge", "1d", 0, 0, 0.5]], "relaxed_in": "r²SCAN", "starting_structure": "a calculated one from the Alexandria database"}, "ground_state": {"method": "r²SCAN", "program": "dft", "energy_above_hull_meV_per_atom": 39, "magnetic_order": "none"}, "notes_on_the_results": {"notes": ["By Löwdin's projections in the DFT code, Ir1's d orbitals hold 8.12 electrons, and dxy + dx²−y² − (dxz + dyz)/2 − dz² is −0.17, with z along the axis of Vzz; Ir2's d orbitals hold 8.12 electrons, and dxy + dx²−y² − (dxz + dyz)/2 − dz² is −0.17, with z along the axis of Vzz; Ir3's d orbitals hold 8.20 electrons, and dxy + dx²−y² − (dxz + dyz)/2 − dz² is −0.04, with z along the axis of Vzz. These counts move charge from anions to cations, so they compare only between sites with like neighbours, and to about 0.03 electron. A positive imbalance makes Vzz more positive, but uneven p orbitals, which aren't counted, often outweigh it.", "The gradient at Ir1, Ir2 and Ir3 is less sure than the known error says.", "At Y, Ga1, Ga2 and Ge, a coarser mesh of k-points may change the gradient by up to a quarter, or by 0.04 × 10²¹ V/m² where it is small."]}, "run_times": {"this_property": ["r²SCAN single point with electric field gradients (10 atoms, 2,250 k-points): 1.9 min on 4 vCPUs (Intel Xeon).", "r²SCAN single point with electric field gradients on a coarser k-mesh as a check (10 atoms, 1,024 k-points): 75 s on 4 vCPUs (Intel Xeon).", "r²SCAN single point (10 atoms, 486 k-points): 34 s on 4 vCPUs (AMD EPYC).", "Together these used 15 vCPU-minutes."]}}